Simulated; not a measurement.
{"formula": "C12H8Cl2N2Pb", "space_group": "C2/c", "property": "phonon spectrum", "method": {"name": "harmonic phonons by finite displacements in r²SCAN+rVV10", "program": "Our DFT code for the forces and phonopy 4.13 for the interpolation, with our own scripts for the force constants and sums", "known_error": "In our tests of r²SCAN, 11 of 136 crystals with a measured structure had an imaginary mode, and in 7 crystals whose lowest mode was at 20i to 73i cm⁻¹, VASP's lay within 9 cm⁻¹ of it."}, "notes": ["The LO–TO splitting is from Born charges and ε∞ found by perturbation theory in our DFT code with r²SCAN.", "The zone's boundary is listed only where a wave doubles the cell.", "A negative frequency is an imaginary one.", "Wavevectors q are in the reciprocal axes of the conventional cell.", "The vibrations are calculated without spin–orbit coupling, which can shift them with such heavy atoms.", "The remaining notes are on the crystal's structure and ground state.", "Without spin–orbit coupling, the gap in r²SCAN+rVV10 of a halide of Tl or Pb is typically about 10% too narrow."], "caution": "Some of these results are doubtful; see the notes after them.", "structure": {"cell": {"a": 15.591, "b": 10.128, "c": 8.1, "beta": 103.99}, "sites": [["N", "8f", 0.0718, 0.245, 0.3884], ["H", "8f", 0.0676, 0.2061, 0.8685], ["H", "8f", 0.1652, 0.341, 0.5698], ["H", "8f", 0.1838, 0.0828, 0.0695], ["H", "8f", 0.2427, 0.1344, 0.6938], ["Pb", "4e", 0, 0.4532, 0.25], ["C", "8f", 0.037, 0.1145, 0.8145], ["C", "8f", 0.0382, 0.1285, 0.3205], ["C", "8f", 0.0763, 0.0064, 0.3851], ["C", "8f", 0.1421, 0.2448, 0.5187], ["C", "8f", 0.1524, 0.0095, 0.52], ["C", "8f", 0.1851, 0.1289, 0.5878], ["Cl", "8f", 0.1253, 0.4118, 0.048]], "relaxed_in": "r²SCAN+rVV10", "starting_structure": "a measured one from the Crystallography Open Database"}, "values": {"has_imaginary_modes": null, "highest_frequency_cm-1": 3166, "optical_frequencies_at_gamma_cm-1": [25, 39, 40, 42, 46, 54, 83, 85, 92, 93, 97, 97, 106, 109, 119, 122, 123, 123, 130, 133, 140, 142, 144, 145, 150, 158, 159, 171, 176, 176, 180, 250, 256, 259, 272, 274, 274, 414, 417, 425, 426, 435, 441, 478, 480, 504, 512, 521, 521, 558, 559, 565, 566, 623, 624, 649, 649, 732, 733, 739, 740, 747, 748, 811, 812, 831, 832, 851, 853, 876, 877, 887, 891, 912, 913, 987, 989, 989, 990, 1019, 1019, 1029, 1031, 1032, 1034, 1051, 1052, 1074, 1075, 1105, 1106, 1123, 1125, 1167, 1168, 1181, 1182, 1231, 1232, 1250, 1252, 1259, 1260, 1292, 1293, 1347, 1353, 1361, 1364, 1381, 1381, 1431, 1432, 1453, 1453, 1455, 1455, 1478, 1479, 1527, 1527, 1544, 1544, 1599, 1599, 1612, 1613, 1626, 1628, 1648, 1649, 3141, 3142, 3145, 3146, 3146, 3146, 3152, 3152, 3155, 3156, 3157, 3158, 3165, 3166, 3166, 3166], "frequencies_at_zone_boundary_cm-1": {"q = (1/2, 1/2, 0)": [-11, 16, 22, 31, 36, 44, 46, 46, 57, 72, 87, 95, 96, 101, 101, 106, 107, 112, 116, 126, 128, 131, 133, 134, 140, 147, 148, 155, 159, 166, 175, 176, 178, 180, 248, 255, 259, 272, 275, 276, 413, 417, 425, 427, 435, 441, 478, 480, 506, 510, 521, 522, 558, 560, 565, 565, 622, 625, 648, 649, 733, 733, 739, 740, 746, 749, 810, 811, 830, 834, 853, 853, 877, 878, 888, 891, 912, 913, 987, 987, 990, 991, 1019, 1019, 1029, 1031, 1032, 1034, 1051, 1051, 1073, 1074, 1106, 1106, 1123, 1124, 1167, 1168, 1182, 1182, 1233, 1233, 1251, 1251, 1259, 1260, 1291, 1291, 1349, 1351, 1362, 1363, 1380, 1381, 1431, 1432, 1453, 1454, 1456, 1456, 1479, 1479, 1527, 1527, 1545, 1546, 1598, 1598, 1613, 1613, 1626, 1627, 1648, 1649, 3141, 3142, 3145, 3145, 3146, 3146, 3152, 3152, 3156, 3156, 3157, 3157, 3166, 3166, 3166, 3166], "q = (1/2, 1/2, 1/2)": [8, 11, 29, 33, 38, 42, 44, 50, 52, 76, 84, 94, 97, 99, 105, 108, 114, 117, 123, 126, 129, 129, 133, 133, 136, 144, 151, 154, 159, 163, 172, 175, 178, 180, 251, 255, 265, 265, 275, 275, 415, 416, 425, 426, 437, 439, 479, 479, 506, 511, 521, 522, 558, 560, 565, 565, 621, 625, 649, 649, 733, 733, 739, 740, 747, 749, 809, 811, 831, 833, 852, 854, 877, 878, 889, 891, 913, 913, 987, 988, 990, 991, 1019, 1019, 1030, 1030, 1033, 1033, 1051, 1051, 1073, 1074, 1106, 1106, 1123, 1124, 1167, 1168, 1182, 1183, 1232, 1233, 1250, 1252, 1259, 1260, 1291, 1292, 1349, 1352, 1360, 1364, 1380, 1380, 1432, 1432, 1453, 1454, 1456, 1456, 1479, 1479, 1527, 1527, 1545, 1545, 1598, 1598, 1612, 1613, 1626, 1627, 1648, 1648, 3142, 3142, 3145, 3145, 3146, 3146, 3152, 3152, 3156, 3156, 3157, 3157, 3165, 3166, 3166, 3166], "q = (1, 0, 0)": [12, 20, 32, 39, 40, 43, 44, 55, 57, 71, 75, 89, 90, 94, 99, 104, 106, 122, 123, 123, 128, 129, 133, 135, 144, 144, 146, 165, 165, 169, 171, 171, 178, 180, 253, 253, 256, 271, 274, 276, 412, 418, 424, 426, 436, 439, 479, 479, 507, 509, 521, 522, 557, 562, 565, 566, 620, 627, 648, 649, 732, 732, 739, 740, 745, 750, 808, 811, 831, 835, 854, 854, 877, 878, 888, 890, 912, 913, 986, 987, 990, 991, 1019, 1019, 1030, 1031, 1032, 1034, 1051, 1051, 1072, 1074, 1107, 1107, 1123, 1127, 1166, 1167, 1183, 1183, 1233, 1234, 1251, 1251, 1260, 1260, 1290, 1291, 1351, 1351, 1359, 1365, 1379, 1380, 1431, 1432, 1452, 1453, 1457, 1457, 1479, 1479, 1527, 1527, 1546, 1546, 1597, 1599, 1613, 1614, 1626, 1626, 1648, 1649, 3142, 3142, 3145, 3146, 3146, 3147, 3152, 3153, 3156, 3156, 3157, 3157, 3166, 3166, 3166, 3166], "q = (1, 0, 1/2)": [21, 21, 24, 24, 33, 33, 50, 50, 55, 55, 91, 91, 98, 98, 105, 105, 107, 107, 122, 122, 133, 133, 138, 138, 143, 143, 153, 153, 166, 166, 173, 173, 181, 181, 252, 252, 265, 265, 274, 274, 416, 416, 425, 425, 438, 438, 479, 479, 508, 508, 521, 521, 559, 559, 565, 565, 623, 623, 649, 649, 733, 733, 740, 740, 749, 749, 811, 811, 832, 832, 852, 852, 877, 877, 891, 891, 913, 913, 988, 988, 990, 990, 1019, 1019, 1030, 1030, 1033, 1033, 1052, 1052, 1074, 1074, 1106, 1106, 1124, 1124, 1168, 1168, 1182, 1182, 1232, 1232, 1251, 1251, 1259, 1259, 1293, 1293, 1350, 1350, 1363, 1363, 1381, 1381, 1432, 1432, 1453, 1453, 1455, 1455, 1479, 1479, 1527, 1527, 1544, 1544, 1599, 1599, 1613, 1613, 1627, 1627, 1648, 1648, 3142, 3142, 3145, 3145, 3146, 3146, 3152, 3152, 3156, 3156, 3157, 3157, 3165, 3165, 3166, 3166], "q = (0, 0, 1/2)": [23, 23, 29, 29, 39, 39, 53, 53, 62, 62, 94, 94, 100, 100, 109, 109, 114, 114, 125, 125, 131, 131, 137, 137, 138, 138, 147, 147, 154, 154, 177, 177, 181, 181, 251, 251, 267, 267, 275, 275, 415, 415, 425, 425, 438, 438, 479, 479, 508, 508, 521, 521, 559, 559, 565, 565, 623, 623, 649, 649, 732, 732, 739, 739, 748, 748, 810, 810, 833, 833, 854, 854, 877, 877, 889, 889, 913, 913, 987, 987, 991, 991, 1019, 1019, 1030, 1030, 1033, 1033, 1051, 1051, 1073, 1073, 1107, 1107, 1124, 1124, 1167, 1167, 1183, 1183, 1233, 1233, 1251, 1251, 1260, 1260, 1290, 1290, 1350, 1350, 1363, 1363, 1379, 1379, 1432, 1432, 1453, 1453, 1457, 1457, 1479, 1479, 1527, 1527, 1546, 1546, 1598, 1598, 1613, 1613, 1626, 1626, 1649, 1649, 3142, 3142, 3145, 3145, 3146, 3146, 3152, 3152, 3156, 3156, 3157, 3157, 3166, 3166, 3166, 3166]}, "dispersion_cm-1": {"(ζ, 0, 0)": {"ζ = 0": [0, 0, 0, 25, 39, 40, 44, 47, 54, 83, 85, 92, 93, 97, 97, 106, 109, "…", 3158, 3166, 3166, 3166, 3166], "ζ = 1/2*": [8, 15, 31, 31, 40, 40, 45, 46, 55, 78, 86, 88, 92, 95, 97, "…", 3157, 3157, 3166, 3166, 3166, 3166], "ζ = 1": [12, 20, 32, 39, 40, 43, 44, 55, 57, 71, 75, 89, 91, 94, 99, "…", 3157, 3157, 3165, 3166, 3166, 3166]}, "(0, ζ, 0)": {"ζ = 0": [0, 0, 0, 25, 39, 40, 42, 46, 54, 83, 85, 92, 93, 97, 97, 109, 115, "…", 3158, 3165, 3166, 3166, 3166], "ζ = 1/2": [-14, 11, 19, 32, 40, 43, 44, 46, 57, 76, 84, 90, 101, 101, 103, 103, "…", 3157, 3165, 3166, 3166, 3166], "ζ = 1": [12, 20, 32, 39, 40, 43, 44, 55, 57, 71, 75, 89, 91, 94, 99, "…", 3157, 3157, 3165, 3166, 3166, 3166]}, "(0, 0, ζ)": {"ζ = 0": [0, 0, 0, 25, 39, 40, 42, 46, 54, 83, 85, 92, 93, 97, 106, 109, 119, "…", 3158, 3166, 3166, 3166, 3166], "ζ = 1/4*": [13, 18, 31, 31, 35, 38, 43, 50, 55, 77, 91, 92, 96, 97, 105, "…", 3157, 3165, 3166, 3166, 3166], "ζ = 1/2": [23, 23, 29, 29, 39, 39, 53, 53, 62, 62, 94, 94, 100, 100, 109, 109, 114, 114, 125, 125, 131, 131, 137, 137, 138, 138, 147, 147, 154, 154, "…", 3152, 3152, 3156, 3156, 3157, 3157, 3166, 3166, 3166, 3166]}}, "density_of_states": {"bin_width_cm-1": 200, "percent_of_modes": [23, 4, 11, 7, 11, 12, 9, 9, 4, 0, 0, 0, 0, 0, 0, 11], "percent_imaginary": 0.1}, "mean_frequency_cm-1": null, "zero_point_energy_meV_per_atom": null, "vibrational_entropy_J_per_K_mol_atoms": null, "isochoric_heat_capacity_J_per_K_mol_atoms": null}, "ground_state": {"method": "r²SCAN+rVV10", "program": "our DFT code", "energy_above_hull_meV_per_atom": 183, "magnetic_order": "none"}, "notes_on_the_results": {"notes": ["The force constants are from frozen waves at 6 distinct wavevectors, on a superlattice that is at least 16 Å across. One more wave was calculated, where the interpolation was imaginary.", "It isn't settled whether any mode is imaginary. The lowest calculated mode is 14i cm⁻¹ at q = (0, 1/2, 0). That mode's stiffness is within the calculation's noise of zero. It has 66% of its kinetic energy on C and 17% on Cl. H moves furthest.", "The optical frequencies at Γ are without the shift of the longitudinal modes, which takes none above the highest.", "The sums over the modes don't count as values, since they need every mode to be real, which is in doubt. With every imaginary mode taken as a real one of the same size, the sums over the zone give a mean frequency of 1022 cm⁻¹, a zero-point energy of 190.1 meV per atom, and at 298 K an entropy of 13.0 and a heat capacity of 10.2 J/(K·mol of atoms). The lowest gap in the spectrum runs from 186 to 248 cm⁻¹.", "The dispersion's lines are in the reciprocal axes of the conventional cell, and run from Γ up to the wave that doubles the primitive cell. A point with * is interpolated, which is least sure for the lowest branches, and can make a real mode imaginary. At ζ = 0 the longitudinal modes have their shift for that direction. Here the interpolation may well make the lowest modes too soft. Only the lowest and the highest modes are listed, and … stands for the rest."]}, "run_times": {"this_property": ["Our DFT code, r²SCAN+rVV10 single point, 380 runs: from 13 s (50 atoms, 48 k-points) to 3.4 min (200 atoms, 12 k-points) on 16 vCPUs, summing to 6.5 h.", "Our DFT code, r²SCAN DFPT permittivity and Born charges with their ground state (50 atoms, 30 k-points, further k-points of its own for the field's response): 20 s on 16 vCPUs (AMD EPYC).", "phonopy, phonon spectrum and thermal properties from given force constants (50 atoms): 19 s on 4 vCPUs (AMD EPYC).", "phonopy, phonon density of states from given force constants (50 atoms): 5 s on 4 vCPUs (AMD EPYC).", "phonopy, phonon dispersion from given force constants (50 atoms): 3 s on 4 vCPUs (AMD EPYC).", "Together these used 104 vCPU-hours."]}}